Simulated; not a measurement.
{"formula": "InGa7N8", "space_group": "Cm", "property": "a calculation that gave no result", "of": {"calculation": "a search for hops in a learned potential", "settings": {"ion": "N", "by": "interstitial"}}, "method": {"name": "a search for hops in a learned potential, for the crystal as relaxed in r²SCAN", "program": "UPET 0.3.1, and the DFT code"}, "notes": ["The remaining notes are on the crystal's structure and ground state.", "The gap in r²SCAN is typically 20 to 30% too narrow, by our tests."], "structure": {"cell": {"a": 10.509, "b": 6.455, "c": 7.669, "beta": 133.15}, "sites": [["In", "2a", 0, 0, 0], ["Ga", "2a", 0.0865, 0, 0.6668], ["Ga", "2a", 0.501, 0, 0.0054], ["Ga", "2a", 0.578, 0, 0.6665], ["Ga", "4b", 0.2498, 0.2524, 0.5026], ["Ga", "4b", 0.3363, 0.2496, 0.1729], ["N", "2a", 0.2018, 0, 0.0009], ["N", "2a", 0.2747, 0, 0.6686], ["N", "2a", 0.69, 0, 0.0039], ["N", "2a", 0.7544, 0, 0.6489], ["N", "4b", 0.0246, 0.2636, 0.1807], ["N", "4b", 0.4376, 0.2522, 0.5038]], "relaxed_in": "r²SCAN", "starting_structure": "an ordered model of a disordered alloy, made by putting other elements into a structure from the Materials Project or the Crystallography Open Database and relaxing it with the learned potential PET-OMat"}, "ground_state": {"method": "r²SCAN", "program": "dft", "energy_above_hull_meV_per_atom": 30, "magnetic_order": "none"}, "notes_on_the_results": {"notes": ["No barrier is given for interstitial N, since the search in the learned potential failed to reach the saddle of a hop that may decide the barrier, and a second search, in PET-OMat, gave no sound path either. So DFT had no sound path to calculate. The search ran in the learned potential PET-MAD, in a supercell of 64 atoms that repeats every 10.0 Å, with the crystal's lattice held. The interstitial and its saddles were then relaxed again in a cell of 320 atoms (15.4 Å), whose energies are given. The potential has no notion of charge. The interstitial can rest in several forms. Form A is at (0.28, 0.50, 0.09), with 2 Ga at 1.94 Å and 1 N at 1.29 Å. Form B, which is as low, is at (0.61, 0.00, 0.91), with 2 Ga at 1.94 Å and 1 N at 1.29 Å. Form C, which is 0.08 eV higher, is at (0.70, 0.07, 0.96), with 2 Ga at 1.95 Å and 1 N at 1.29 Å. Form D, which is 0.08 eV higher, is at (0.17, 0.43, 0.05), with 2 Ga at 1.94 Å and 1 N at 1.29 Å. Form F, which is 0.28 eV higher, is at (0.45, 0.33, 0.45), with 2 Ga at 1.93 Å and 1 N at 1.28 Å. Form H, which is 0.34 eV higher, is at (0.35, 0.25, 0.41), with 2 Ga at 1.93 Å and 1 N at 1.28 Å. Form E is 0.21 eV higher and G is 0.28 eV higher. Energies are counted from the interstitial's lowest form. The interstitial's lowest hops are one from form D to form D, of 0.66 Å, with its saddle at 0.76 eV; one from form C to form C, of 0.63 Å, at 0.77 eV; one from form B to form C, of 0.63 Å, at 0.77 eV; one from form A to form D, of 0.66 Å, at 0.77 eV; one from form C to form D, of 0.66 Å, at 0.79 eV. Of 80 candidate hops, 54 were followed to a saddle, and 28 of those proved to be several hops in a row. As the potential relaxes them, without DFT, the hops that it followed to a saddle cross the crystal in the (2 0 −1) plane at 2.81 eV, which is at best an upper limit. That figure doesn't count as a value. Halfway along, and roughly relaxed by the potential in the smaller cell, one hop whose saddle wasn't reached lies at 0.93 eV. The search broke down there, so that is no result. Its band had its highest image at 3.56 eV when given up, which is no result either. The search was then repeated with PET-OMat as the potential. As the potential relaxes them, without DFT, the hops that it followed to a saddle cross the crystal in the (2 0 −1) plane at 2.68 eV, which is at best an upper limit. That figure doesn't count as a value. Halfway along, and roughly relaxed by the potential in the smaller cell, 3 hops whose saddles weren't reached lie at 0.30 eV, 1.22 eV and 1.65 eV. The search broke down there, so that is no result. 2 of their bands had their highest images at 9.24 eV and 5.40 eV when given up, which is no result either. Every barrier, place, length and energy here, but the perfect crystal's, comes from structures that the learned potential relaxed and DFT didn't. Fixed settings of the search for hops, unless a run says otherwise: BFGS relaxes the defect's forms to 0.015 eV/Å or for 150 steps, whichever comes first. A band starts with 5 to 9 images between its ends, and has springs of 1 eV/Å² and the improved tangent. FIRE moves it to 0.3 eV/Å or for 25 steps, and then, with its top image climbing and looser limits for the others, to 0.04 eV/Å or for 80 steps. A band that passes a resting place is split there. A top image that hasn't settled is then moved on its own, by BFGS. A hop is given up if its ends relax to other places, if over 0.12 eV/Å is left on its top image, or if an atom jumps over 2.2 Å between images. In a larger cell BFGS relaxes each form and saddle to 0.01 eV/Å or for 110 steps, with a saddle kept from moving along its band. Any band still running 120 minutes into the search is stopped, and so is any relaxation at 180 minutes. Within one search, any second potential only recalculates the energies, with no atom moved, and its figures aren't given here."]}, "run_times": {"this_calculation": ["The learned potential PET-MAD, relaxations and nudged elastic bands for an interstitial's hops (65 atoms, at least 54 paths, minima and saddles relaxed again with 321 atoms): 2.1 h on 16 vCPUs (AMD EPYC).", "The learned potential PET-OMat, relaxations and nudged elastic bands for an interstitial's hops (65 atoms, at least 59 paths, minima and saddles relaxed again with 321 atoms): 80 min on 16 vCPUs (Intel Xeon).", "Together these used 55 vCPU-hours."]}}